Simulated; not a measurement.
{"formula": "CaGa2O4", "space_group": "P2_1/c", "property": "point defect", "of": {"defect": "Cl on O's site", "site": ["O", "4e", 0.029, 0.5285, 0.825]}, "method": {"name": "HSE06 supercell at one k-point, with the atoms held where r²SCAN left them after a search in PBEsol, and corrected for its size", "program": "VASP 6.6.1, with our DFT code for the band gap and the permittivities, and pydefect 0.10.1 for the correction", "known_error": "Twenty donors' levels were 0.13 eV from measured ones on average, but the eight deeper than 0.1 eV were 0.3 off and the worst 1.2."}, "notes": ["Only the nearest neighbours are listed, so longer bonds may be left out.", "The remaining notes are on the crystal's structure and ground state.", "The gap in r²SCAN is typically 20 to 30% too narrow, by our tests."], "caution": "Some of these results are doubtful; see the notes after them.", "structure": {"cell": {"a": 7.967, "b": 8.807, "c": 10.588, "beta": 94.86}, "sites": [["Ca", "4e", -0.0009, 0.2127, 0.1297], ["Ca", "4e", 0.4615, 0.236, 0.1468], ["Ga", "4e", 0.1749, 0.554, 0.1392], ["Ga", "4e", 0.2356, 0.059, 0.3698], ["Ga", "4e", 0.2898, 0.6096, 0.6177], ["Ga", "4e", 0.3011, 0.0951, 0.8907], ["O", "4e", 0.029, 0.5285, 0.825], ["O", "4e", 0.1362, 0.7426, 0.0702], ["O", "4e", 0.2085, 0.0703, 0.044], ["O", "4e", 0.2317, 0.2454, 0.2856], ["O", "4e", 0.2753, 0.0848, 0.5411], ["O", "4e", 0.2752, 0.587, 0.303], ["O", "4e", 0.3723, 0.5633, 0.7819], ["O", "4e", 0.4871, 0.6639, 0.5525]], "relaxed_in": "r²SCAN", "starting_structure": "a measured one from the Crystallography Open Database"}, "values": {"host_band_gap_eV": 4.88, "stable_charges": null, "transition_levels": [{"charges": "+1/-1", "above_valence_band_eV": null, "below_conduction_band_eV": null}]}, "ground_state": {"method": "r²SCAN", "program": "our DFT code", "energy_above_hull_meV_per_atom": 1, "magnetic_order": "none"}, "notes_on_the_results": {"notes": ["Charges from +1 to −1 were calculated, in a supercell of 112 atoms whose images lie 11.9 Å apart. There, at one mean-value k-point, away from Γ, VASP relaxed 14 defect structures with PBEsol, and then, with r²SCAN, the best at each charge that the defect held. A relaxation stops, often at its first step in the second functional, once it is predicted to gain under 4 meV more in the first or 8 meV in the second, and that gain is counted. One that runs out of steps may have up to 50 meV left. The size correction (after Kumagai and Oba) uses a static permittivity of 9.2 to 11.5 by axis. Of three sites it is on the one that is lowest at a charge of +1, by 0.20 and 0.32 eV in PBEsol. Its other charges were started only there, and on another site its levels may differ. Of the eight sites that O has, only three were calculated.", "VASP then ran HSE06 on four of the defect's structures and on the perfect cell, with the atoms held. Those are the states that were stable in r²SCAN or might become so, and the hybrid hasn't tested any other charge. The valence-band top is the perfect cell's highest level, moved by r²SCAN's step from its k-point to the true top, and the gap of 4.9 eV is HSE06's by our DFT code.", "As the Fermi level rises through the gap, the defect's charge seems to go from +1 to −1. (+1/−1) isn't settled: at a charge of 0, the study in r²SCAN, with self-interaction taken out, traps its electron, and the hybrid binds it less than that study does, and by under 0.6 eV if at all, on a structure from that study. Whatever that state's energy, the charges +1 and −1 cross 4.60 eV above the valence-band top and 0.28 eV below the conduction-band bottom, so the donor level is at least that deep. The charge of −1 may not be stable at all, since the state at a charge of 0 may lie lower.", "Counting from the valence-band top, the study from r²SCAN's energies, in the same gap, has (+1/0) at 4.16 eV; (0/−1) unsettled at 4.71 eV. That study's energy at a charge of 0 isn't plain r²SCAN's, whose self-interaction tends to spread a carrier. The trapped electron's energy is taken from its orbital, as calculated in the same structure without that carrier. Not all of that study's levels are settled.", "At a charge of +1, it has 2 Ga at 2.31 to 2.70 Å and 2 Ca at 2.77 to 3.02 Å, where O had 2 Ga at 1.85 Å and 2 Ca at 2.34 to 2.96 Å, and one Ga atom has moved 0.9 Å away from the defect's site. At a charge of −1, it has 1 Ga at 2.28 Å and 2 Ca at 2.68 to 2.82 Å, where O had 2 Ga at 1.85 Å and 2 Ca at 2.34 to 2.96 Å (of which 1 Ga is now 3.48 Å away), and one Ga atom has moved 1.5 Å away from the defect's site.", "With self-interaction taken out, the study in r²SCAN traps an electron 0.73 eV from the conduction-band bottom, at a charge of 0. Methods can differ by half an eV or more on such a carrier, even on one structure.", "These further numbers aren't settled. A state at a charge of 0 isn't counted, since a carrier is bound less than in r²SCAN with its self-interaction taken out. If it is counted, then by HSE06's own states, at +1, 0 and −1, the metastable (+1/0) lies 0.15 eV below the conduction-band bottom.", "HSE06 often makes so wide a gap too narrow, by a few tenths of an eV or, in the widest, by over 2 eV, so levels may lie further from one edge or both than is given, and one just inside the true gap may be missed.", "Another form of this crystal is 3 meV per atom lower, so this one may be unstable to a distortion that this supercell can't hold."]}, "run_times": {"this_property": ["Our DFT code, r²SCAN single point (56 atoms, 18 k-points): 14 s on 16 vCPUs (AMD EPYC).", "Our DFT code, HSE06 single point (56 atoms, 8 k-points): 2.6 min on 32 vCPUs (AMD EPYC).", "Our DFT code, r²SCAN single point with band energies (56 atoms, 36 k-points, bands at 4 k-points): 22 s on 16 vCPUs (AMD EPYC).", "Our DFT code, r²SCAN DFPT Γ-point phonons, permittivity and Born charges with their ground state (56 atoms, 18 k-points, further k-points of its own for the field's response): 12 min on 16 vCPUs (AMD EPYC).", "pydefect, finite-size charge corrections, 18 runs: 2 to 4 s each on 4 vCPUs (AMD EPYC), summing to 48 s.", "Its runs, timed or not, include those on the perfect crystal, and the semilocal search for the defect's structures."]}}